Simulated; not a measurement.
{"material": "amorphous Ge₃₄Sb₃₄Te₃₂", "family": "selector and phase-change alloys", "design": {"base": "Ge", "second": "Te", "second_percent": 32, "third": "Sb", "third_percent": 34, "fourth": null, "fourth_percent": 0}, "nominal_atomic_percent": {"Ge": 34.0, "Sb": 34.0, "Te": 32.0}, "method": "One cell of this glass, which learned potentials quenched from the melt and DFT then relaxed. One cell's values scatter about the glass's. The melts were cooled under a load, which was chosen to bring six trial glasses near their measured densities. So fast a quench leaves more disorder than a real glass has, and the composition may really crystallise or unmix. VASP then calculated the cells in r²SCAN+rVV10 at one k-point, without spin. A cell counts as relaxed if no force is over 0.15 eV/Å. A learned potential proposes how the ions follow a strain or a field, and directions in which it slides are pinned. That can leave one cell's modulus a fifth too high. The moduli are Voigt's averages, an upper bound. Neighbours are counted within 0.4 Å of the sum of their covalent radii but not across four-membered rings, and their means are over the atoms. The mean bond length averages each kind of bond's median. The formation energy is from the elements' crystals and molecules, whose runs had their own cutoff and k-meshes, with no correction. The electrons' responses are plain r²SCAN's. The spectrum is of independent electrons on a finer mesh, with the empty bands raised by HSE06's shift. Tauc's line is fitted where α is 100,000 to 400,000 per cm. The index is at 1550 nm, from that spectrum alone. The index leaves out the defects' absorption, below the Tauc gap or under 0.25 eV in r²SCAN. A nearly gapless cell's index can be a fifth from the others'.", "check_against_measurements": {"summary": "Against measurements on chalcogenide films and glasses, this method's mean error, and its root-mean-square error in a change, were: density 3% low and 4% (32 cases, and 1 with no value); Young's modulus 14% low and 20% (32 cases); index 7% high and 11% (18 cases); dielectric constant κ 4% high and 24% (8 cases, and 2 with no value); Tauc gap 22% low and 29% (27 cases). Over amorphous materials of all sorts, they were 1% high and 2% for 50 bond lengths, and 1% high and 13% for 53 coordination numbers. Between like materials the Tauc gap did no better than predicting no change. There were too few cases to judge dielectric constant κ. No formation energy or thermal conductivity was compared.", "properties": {"density": {"bar": "met", "least_change_taken_as_resolved": "10%"}, "Young's modulus": {"bar": "missed, with an error in a change of 20%, against a bar of 13% and 44% for predicting no change", "least_change_taken_as_resolved": "22%"}, "refractive index": {"bar": "missed, with an error in a change of 11%, against a bar of 3.5% and 22% for predicting no change", "least_change_taken_as_resolved": "13%"}, "mean bond length": {"bar": "missed, with an error in a change of 2.7% among films, against a bar of 2% and 22% for predicting no change", "least_change_taken_as_resolved": "4%"}, "mean coordination number": {"bar": "missed, with an error in a change of 13% (15% among films), against a bar of 10% and 69% for predicting no change", "least_change_taken_as_resolved": "17%"}}, "failed": {"Tauc gap, between like materials": "an error in a change of 29%, against a bar of 9% and 24% for predicting no change"}}, "atoms_in_the_cell": {"Ge": 34, "Sb": 34, "Te": 32}, "density_g_per_cm3": 5.8, "youngs_modulus_gpa": 33.832, "mean_coordination": 3.14, "mean_bond_length_angstrom": 2.728, "formation_energy_ev_per_atom": 0.095, "refractive_index": 5.251, "bulk_modulus_gpa": 26.134, "shear_modulus_gpa": 13.172, "hse06_gap_between_levels_at_gamma_ev": 0.448, "failures": ["It gave no response to a field. Its gap in r²SCAN is under 0.25 eV, which is too narrow for a finite field."], "structure_from_the_learned_potential": {"cubic_cell_side_angstrom": 14.436, "positions_angstrom": {"Ge": [[11.929, 2.266, 2.774], [11.648, 4.644, 2.101], [5.778, 1.832, 0.289], [9.274, 14.317, 4.296], [9.706, 10.551, 3.073], [0.078, 3.72, 4.553], [8.976, 12.795, 2.424], [7.77, 4.254, 11.46], [11.796, 10.634, 4.335], [10.911, 1.653, 4.93], [7.236, 11.458, 6.187], [12.64, 13.376, 1.107], [2.46, 8.426, 7.908], [5.937, 10.078, 2.878], [7.31, 10.561, 8.473], [9.142, 13.067, 6.351], [5.418, 13.938, 3.61], [10.054, 1.723, 1.223], [13.2, 12.936, 13.179], [10.705, 7.006, 10.802], [10.226, 13.717, 0.551], [5.088, 1.153, 10.959], [12.512, 0.016, 5.982], [1.425, 10.247, 13.193], [12.941, 6.809, 11.857], [5.311, 14.152, 7.673], [12.026, 13.686, 9.473], [6.768, 1.572, 6.848], [3.462, 10.065, 11.697], [6.602, 3.943, 7.634], [13.738, 5.772, 1.625], [7.166, 1.073, 4.408], [1.61, 7.862, 13.9], [13.651, 7.295, 14.185]], "Sb": [[7.046, 7.93, 8.976], [8.583, 8.506, 11.435], [6.428, 12.438, 1.664], [13.798, 11.597, 2.799], [9.846, 8.729, 1.135], [9.198, 7.33, 7.068], [2.065, 6.293, 11.776], [7.848, 9.41, 4.593], [2.818, 13.799, 0.004], [4.705, 12.396, 5.722], [7.651, 2.481, 2.184], [9.301, 11.799, 13.32], [14.273, 5.919, 8.113], [10.227, 6.604, 3.286], [9.219, 4.472, 7.522], [5.413, 13.674, 13.232], [3.186, 7.771, 1.767], [3.519, 9.862, 4.016], [1.46, 12.363, 7.465], [13.542, 2.456, 13.346], [12.233, 8.011, 4.96], [0.869, 1.506, 11.243], [14.032, 1.165, 1.51], [9.071, 3.994, 4.709], [11.863, 10.765, 12.434], [0.116, 7.732, 3.237], [1.463, 2.195, 6.405], [11.566, 12.018, 6.731], [1.112, 13.13, 11.898], [7.356, 5.416, 1.576], [3.387, 5.035, 2.678], [12.523, 9.561, 0.565], [8.958, 13.322, 10.818], [4.521, 5.041, 6.303]], "Te": [[6.622, 5.746, 4.351], [11.814, 0.486, 12.053], [0.644, 9.829, 6.397], [10.243, 4.385, 10.587], [2.145, 4.154, 8.384], [5.729, 10.873, 12.687], [11.578, 7.832, 8.492], [9.087, 0.757, 7.936], [4.361, 7.679, 11.123], [1.279, 4.257, 0.891], [4.633, 8.436, 6.201], [1.527, 5.995, 4.975], [5.932, 8.249, 0.99], [0.309, 8.314, 10.657], [0.281, 13.828, 4.658], [7.745, 1.968, 12.712], [14.07, 11.902, 9.706], [13.281, 1.211, 8.218], [5.011, 4.474, 0.188], [3.379, 10.764, 9.073], [9.72, 10.916, 9.502], [10.433, 3.967, 14.302], [7.491, 6.348, 12.946], [4.046, 2.431, 5.228], [13.548, 4.57, 10.597], [3.439, 0.785, 2.428], [2.681, 11.183, 0.978], [3.211, 2.26, 12.599], [12.633, 4.409, 6.308], [5.575, 4.088, 10.021], [3.205, 0.507, 8.954], [6.198, 12.656, 9.776]]}}, "structure_relaxed_by_dft": {"cubic_cell_side_angstrom": 14.52, "positions_angstrom": {"Ge": [[11.887, 2.214, 2.753], [11.662, 4.625, 2.126], [5.695, 1.782, 0.407], [9.32, 14.405, 4.304], [9.751, 10.571, 3.116], [14.519, 3.734, 4.553], [9.005, 12.822, 2.465], [7.798, 4.381, 11.519], [11.861, 10.751, 4.362], [10.929, 1.701, 4.965], [7.272, 11.536, 6.205], [12.698, 13.491, 1.052], [2.346, 8.406, 8.016], [5.983, 10.032, 3.039], [7.307, 10.621, 8.49], [9.166, 13.146, 6.355], [5.468, 13.937, 3.585], [10.016, 1.674, 1.19], [13.314, 12.996, 13.208], [10.751, 7.097, 10.838], [10.248, 13.739, 0.555], [5.379, 1.111, 11.14], [12.517, 0.053, 6.009], [1.419, 10.429, 13.407], [12.971, 6.844, 11.947], [5.27, 14.265, 7.697], [12.141, 13.777, 9.541], [6.777, 1.586, 6.857], [3.463, 10.173, 11.841], [6.579, 3.966, 7.67], [13.747, 5.797, 1.59], [7.167, 1.013, 4.413], [1.569, 7.983, 13.998], [13.668, 7.37, 14.247]], "Sb": [[7.077, 7.954, 8.978], [8.615, 8.613, 11.406], [6.474, 12.328, 1.702], [13.837, 11.805, 2.851], [9.852, 8.717, 1.193], [9.296, 7.378, 7.147], [2.106, 6.367, 11.926], [7.949, 9.419, 4.722], [3.015, 13.876, 14.361], [4.697, 12.427, 5.7], [7.624, 2.439, 2.206], [9.372, 11.849, 13.336], [14.382, 5.971, 8.244], [10.316, 6.599, 3.413], [9.2, 4.507, 7.53], [5.735, 13.789, 13.354], [3.247, 7.843, 1.759], [3.491, 9.826, 4.151], [1.706, 12.374, 7.468], [13.619, 2.466, 13.427], [12.387, 8.116, 4.962], [0.967, 1.535, 11.35], [14.061, 1.214, 1.498], [9.026, 4.061, 4.721], [11.946, 10.805, 12.48], [0.049, 7.819, 3.15], [1.387, 2.171, 6.412], [11.619, 12.131, 6.759], [1.178, 13.204, 11.917], [7.372, 5.408, 1.663], [3.382, 5.056, 2.612], [12.475, 9.61, 0.558], [9.061, 13.319, 10.753], [4.353, 4.95, 6.397]], "Te": [[6.495, 5.748, 4.348], [11.935, 0.51, 12.12], [0.568, 9.832, 6.522], [10.254, 4.495, 10.624], [2.15, 4.048, 8.439], [5.795, 10.935, 12.735], [11.74, 7.898, 8.546], [9.04, 0.741, 7.986], [4.373, 7.787, 11.182], [1.282, 4.42, 0.75], [4.562, 8.359, 6.309], [1.528, 5.974, 4.784], [5.997, 8.297, 1.018], [0.327, 8.338, 10.783], [0.26, 13.871, 4.757], [7.735, 1.948, 12.525], [14.233, 12.042, 9.629], [13.22, 1.285, 8.239], [5.135, 4.456, 0.094], [3.462, 10.695, 9.126], [9.764, 10.873, 9.445], [10.475, 3.881, 14.347], [7.705, 6.466, 13.07], [3.986, 2.386, 5.218], [13.692, 4.616, 10.69], [3.611, 0.852, 2.254], [2.761, 11.332, 1.066], [3.337, 2.243, 12.686], [12.742, 4.554, 6.358], [5.621, 4.314, 10.081], [3.049, 0.308, 8.929], [6.232, 12.763, 9.813]]}}, "run_times": ["melt and quench on a learned NEP in LAMMPS, and an anneal on PET-MAD-S 1.6, 6 runs (100 atoms): 823 to 942 s each on 4 vCPUs (AMD EPYC).", "r²SCAN+rVV10 relaxation in VASP, 6 runs (100 atoms): 322 to 1,035 s each on 16 vCPUs (AMD EPYC, Intel Xeon).", "r²SCAN response to a field in VASP, with no result, 3 runs: 78 to 6,560 s each on 16 vCPUs (AMD EPYC, Intel Xeon).", "r²SCAN+rVV10 elastic constants in VASP, 6 runs (100 atoms): 660 to 1,305 s each on 16 vCPUs (AMD EPYC).", "HSE06 levels in VASP, 4 runs (100 atoms): 172 to 304 s each on 16 vCPUs (AMD EPYC, Intel Xeon).", "r²SCAN optical spectrum in VASP, 4 runs (100 atoms): 335 to 764 s each on 16 vCPUs (AMD EPYC, Intel Xeon).", "r²SCAN response to a field in VASP (100 atoms): 4,045 s on 16 vCPUs (AMD EPYC).", "r²SCAN+rVV10 force constants in VASP (100 atoms): 574 s on 16 vCPUs (AMD EPYC)."]}